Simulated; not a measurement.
{"formula": "Bi4SnSe7", "space_group": "P-3m1", "property": "band gap under pressure", "method": {"name": "r²SCAN+rVV10, from cells of slightly less and more volume with the shape and atoms relaxed, at 0 K", "program": "dft", "known_error": "In our tests of r²SCAN on nine mostly stiff crystals without moments, the gap's dE/d ln V was on average 1.0 eV from the measured one and its dE/dP 7 meV per GPa, though a soft crystal's error per GPa can be many times that."}, "notes": ["Its molecules, chains or layers are only weakly bound to one another, so the modulus, and any slope per GPa, is rough.", "The remaining notes are on the crystal's structure and ground state.", "Without spin–orbit coupling, the gap in r²SCAN+rVV10 of a compound of Pb, Bi or Po can be far wider than the real one, as it is in PbTe and Bi₂Te₃.", "With spin–orbit coupling a gap in r²SCAN+rVV10 is usually too narrow, so it needn't be nearer the real one than the gap without."], "caution": "Some of these results are doubtful; see the notes after them.", "values": {"gap_slope_with_pressure_meV_per_GPa": -120, "gap_slope_with_log_volume_eV": 3.98, "least_direct_gap_slope_with_log_volume_eV": 3.98, "hydrostatic_bulk_modulus_GPa": 33.1}, "structure": {"cell": {"a": 4.157, "c": 23.003}, "sites": [["Bi", "2d", "1/3", "2/3", 0.1612], ["Bi", "2d", "1/3", "2/3", 0.4162], ["Sn", "1a", 0, 0, 0], ["Se", "1b", 0, 0, 0.5], ["Se", "2c", 0, 0, 0.2281], ["Se", "2d", "1/3", "2/3", 0.6511], ["Se", "2d", "1/3", "2/3", 0.9236]], "relaxed_in": "r²SCAN+rVV10", "starting_structure": "a calculated one from the Alexandria database"}, "ground_state": {"method": "r²SCAN+rVV10", "program": "dft", "energy_above_hull_meV_per_atom": 6, "band_gap_eV": 0.56, "band_gap_with_spin_orbit_eV": 0.0, "magnetic_order": "none"}, "notes_on_the_results": {"notes": ["With 2% less and more volume (steps of 0.02 in ln V), and the shape and atoms relaxed, the pressure changes by +0.74 and −0.58 GPa, which is a bulk modulus of 33.1 GPa. Each 1% of volume changes a by 0.17% and c by 0.66%.", "The r²SCAN+rVV10 gap changes by −81 meV when squeezed and by +78 meV when stretched, so dE/d ln V is 3.98 eV and dE/dP is −120.3 meV per GPa.", "The gap stays direct, so the least direct gap has nearly the same slope.", "Spin–orbit coupling closes the gap in r²SCAN+rVV10, so these values, which leave it out, may be far off."]}, "run_times": {"this_property": ["r²SCAN+rVV10 relaxation in a fixed cell, 7 runs (12 atoms, 144 k-points): from 12 s (3 steps) to 23 s (4 steps) on 16 vCPUs (AMD EPYC), summing to 1.9 min.", "r²SCAN+rVV10 single point with band energies, 3 runs (12 atoms, 144 k-points, bands at 27 k-points): 9 to 11 s each on 16 vCPUs (AMD EPYC), summing to 30 s.", "Together these used 39 vCPU-minutes."]}}